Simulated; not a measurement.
{"series": "Grain boundaries in Ir (fcc): symmetric tilt about [001]", "what_changes": "the tilt angle, which is 0° on (100)", "about": "These values are gathered from the members' own records, and the series may have further members that aren't given here. A pair of members is compared in the methods that have both. The methods disagree on it if two put it in opposite orders, each by more than any stated margin, and it's otherwise too close to tell if one is within that margin. Signs are counted likewise. A percentage is null where the mean size is within the margin. Agreement between methods doesn't show that they're right.", "quantities": [{"quantity": "the boundary's energy, in J/m²", "methods_and_checks": ["DFT at 0 K in the DFT code, on the lowest form that a search with potentials found, but for any that was set aside. r²SCAN relaxed it, and PBEsol and RPBE are single points, scaled to their own bulk volumes. The parted faces keep the boundary's repeat, with no larger reconstruction, and may keep part of the boundary. This sort missed its lab check, of clean boundaries in metals. The median of three of our higher-energy boundaries stood for a polycrystal. The energies were measured hot, and ours are at 0 K. Works of separation are unchecked."], "members": [{"member": "12.7°, Σ41 (910)[001] symmetric tilt boundary", "r²SCAN": 1.833, "PBEsol": 1.971, "RPBE": 1.668}, {"member": "14.2°, Σ65 (810)[001] symmetric tilt boundary", "r²SCAN": 1.886, "PBEsol": 2.031, "RPBE": 1.717}, {"member": "16.3°, Σ25 (710)[001] symmetric tilt boundary", "r²SCAN": 1.893, "PBEsol": 2.035, "RPBE": 1.722}, {"member": "18.9°, Σ37 (610)[001] symmetric tilt boundary", "r²SCAN": 1.894, "PBEsol": 2.046, "RPBE": 1.726}, {"member": "22.6°, Σ13 (510)[001] symmetric tilt boundary", "r²SCAN": 1.893, "PBEsol": 2.06, "RPBE": 1.73}, {"member": "28.1°, Σ17 (410)[001] symmetric tilt boundary", "r²SCAN": 1.995, "PBEsol": 2.175, "RPBE": 1.826}, {"member": "31.9°, Σ53 (720)[001] symmetric tilt boundary", "r²SCAN": 1.99, "PBEsol": 2.16, "RPBE": 1.816}, {"member": "36.9°, Σ5 (310)[001] symmetric tilt boundary", "r²SCAN": 1.66, "PBEsol": 1.817, "RPBE": 1.519}, {"member": "41.1°, Σ73 (830)[001] symmetric tilt boundary", "r²SCAN": 1.876, "PBEsol": 2.045, "RPBE": 1.715}, {"member": "43.6°, Σ29 (520)[001] symmetric tilt boundary", "r²SCAN": 1.908, "PBEsol": 2.082, "RPBE": 1.744}, {"member": "46.4°, Σ29 (730)[001] symmetric tilt boundary", "r²SCAN": 1.853, "PBEsol": 2.028, "RPBE": 1.698}, {"member": "53.1°, Σ5 (210)[001] symmetric tilt boundary", "r²SCAN": 1.634, "PBEsol": 1.799, "RPBE": 1.504}, {"member": "59.5°, Σ65 (740)[001] symmetric tilt boundary", "r²SCAN": 1.933, "PBEsol": 2.086, "RPBE": 1.762}, {"member": "61.9°, Σ17 (530)[001] symmetric tilt boundary", "r²SCAN": 1.942, "PBEsol": 2.084, "RPBE": 1.766}, {"member": "64.0°, Σ89 (850)[001] symmetric tilt boundary", "r²SCAN": 2.013, "PBEsol": 2.156, "RPBE": 1.829}, {"member": "67.4°, Σ13 (320)[001] symmetric tilt boundary", "r²SCAN": 1.956, "PBEsol": 2.071, "RPBE": 1.771}, {"member": "73.7°, Σ25 (430)[001] symmetric tilt boundary", "r²SCAN": 1.792, "PBEsol": 1.925, "RPBE": 1.631}, {"member": "77.3°, Σ41 (540)[001] symmetric tilt boundary", "note": "With all its atoms free, the cleaved cell's thin grains or its second boundary changed, and r²SCAN's work of separation was 4.84 J/m². So the half of it around that boundary was held, which can leave the work a few per cent high.", "r²SCAN": 1.605, "PBEsol": 1.714, "RPBE": 1.458}, {"member": "79.6°, Σ61 (650)[001] symmetric tilt boundary", "note": "With all its atoms free, the cleaved cell's thin grains or its second boundary changed, and r²SCAN's work of separation was 5.00 J/m². So the half of it around that boundary was held, which can leave the work a few per cent high.", "r²SCAN": 1.447, "PBEsol": 1.535, "RPBE": 1.312}, {"member": "81.2°, Σ85 (760)[001] symmetric tilt boundary", "note": "Few or none of the search's random starts led straight to this form, so a lower one may well exist. With all its atoms free, the cleaved cell's thin grains or its second boundary changed, and r²SCAN's work of separation was 5.05 J/m². So the half of it around that boundary was held, which can leave the work a few per cent high. The grains are distorted even in their middles (an atom's neighbours lie up to 0.15 Å from their places), so the two boundaries interact. ", "r²SCAN": 1.464, "PBEsol": 1.524, "RPBE": 1.322}], "agreement": {"margin": 0.02, "all methods": {"on_each_member's_sign": {"agree": 20, "disagree": 0}, "on_each_pair's_order": {"agree": 160, "disagree": 0, "too_close_to_tell": 30}}, "PBEsol against r²SCAN": {"on_each_member's_sign": {"agree": 20, "disagree": 0}, "on_each_pair's_order": {"agree": 160, "disagree": 0, "too_close_to_tell": 30}, "mean_difference": 0.144, "mean_absolute_difference_as_percent_of_the_mean_size": 7.9, "mean_absolute_difference_in_changes_between_members_as_percent_of_their_mean_size": 18.3}, "RPBE against r²SCAN": {"on_each_member's_sign": {"agree": 20, "disagree": 0}, "on_each_pair's_order": {"agree": 165, "disagree": 0, "too_close_to_tell": 25}, "mean_difference": -0.162, "mean_absolute_difference_as_percent_of_the_mean_size": 8.9, "mean_absolute_difference_in_changes_between_members_as_percent_of_their_mean_size": 9.6}}}, {"quantity": "the work of separation, in J/m²", "methods_and_checks": ["DFT at 0 K in the DFT code, on the lowest form that a search with potentials found, but for any that was set aside. r²SCAN relaxed it, and PBEsol and RPBE are single points, scaled to their own bulk volumes. The parted faces keep the boundary's repeat, with no larger reconstruction, and may keep part of the boundary. This sort missed its lab check, of clean boundaries in metals. The median of three of our higher-energy boundaries stood for a polycrystal. The energies were measured hot, and ours are at 0 K. Works of separation are unchecked."], "members": [{"member": "12.7°, Σ41 (910)[001] symmetric tilt boundary", "r²SCAN": 4.68, "PBEsol": 4.88, "RPBE": 3.79}, {"member": "14.2°, Σ65 (810)[001] symmetric tilt boundary", "r²SCAN": 4.64, "PBEsol": 4.84, "RPBE": 3.75}, {"member": "16.3°, Σ25 (710)[001] symmetric tilt boundary", "r²SCAN": 4.66, "PBEsol": 4.88, "RPBE": 3.78}, {"member": "18.9°, Σ37 (610)[001] symmetric tilt boundary", "r²SCAN": 4.65, "PBEsol": 4.87, "RPBE": 3.76}, {"member": "22.6°, Σ13 (510)[001] symmetric tilt boundary", "r²SCAN": 4.68, "PBEsol": 4.89, "RPBE": 3.78}, {"member": "28.1°, Σ17 (410)[001] symmetric tilt boundary", "r²SCAN": 4.58, "PBEsol": 4.8, "RPBE": 3.7}, {"member": "31.9°, Σ53 (720)[001] symmetric tilt boundary", "r²SCAN": 4.62, "PBEsol": 4.86, "RPBE": 3.74}, {"member": "36.9°, Σ5 (310)[001] symmetric tilt boundary", "r²SCAN": 5.01, "PBEsol": 5.27, "RPBE": 4.09}, {"member": "41.1°, Σ73 (830)[001] symmetric tilt boundary", "r²SCAN": 4.83, "PBEsol": 5.09, "RPBE": 3.93}, {"member": "43.6°, Σ29 (520)[001] symmetric tilt boundary", "r²SCAN": 4.74, "PBEsol": 5.0, "RPBE": 3.84}, {"member": "46.4°, Σ29 (730)[001] symmetric tilt boundary", "r²SCAN": 4.82, "PBEsol": 5.08, "RPBE": 3.92}, {"member": "53.1°, Σ5 (210)[001] symmetric tilt boundary", "r²SCAN": 5.07, "PBEsol": 5.34, "RPBE": 4.14}, {"member": "59.5°, Σ65 (740)[001] symmetric tilt boundary", "r²SCAN": 4.7, "PBEsol": 5.0, "RPBE": 3.83}, {"member": "61.9°, Σ17 (530)[001] symmetric tilt boundary", "r²SCAN": 4.61, "PBEsol": 4.92, "RPBE": 3.75}, {"member": "64.0°, Σ89 (850)[001] symmetric tilt boundary", "r²SCAN": 4.59, "PBEsol": 4.89, "RPBE": 3.73}, {"member": "67.4°, Σ13 (320)[001] symmetric tilt boundary", "r²SCAN": 4.58, "PBEsol": 4.92, "RPBE": 3.72}, {"member": "73.7°, Σ25 (430)[001] symmetric tilt boundary", "r²SCAN": 4.66, "PBEsol": 4.97, "RPBE": 3.78}, {"member": "77.3°, Σ41 (540)[001] symmetric tilt boundary", "note": "With all its atoms free, the cleaved cell's thin grains or its second boundary changed, and r²SCAN's work of separation was 4.84 J/m². So the half of it around that boundary was held, which can leave the work a few per cent high.", "r²SCAN": 4.87, "PBEsol": 5.21, "RPBE": 3.95}, {"member": "79.6°, Σ61 (650)[001] symmetric tilt boundary", "note": "With all its atoms free, the cleaved cell's thin grains or its second boundary changed, and r²SCAN's work of separation was 5.00 J/m². So the half of it around that boundary was held, which can leave the work a few per cent high.", "r²SCAN": 5.06, "PBEsol": 5.41, "RPBE": 4.12}, {"member": "81.2°, Σ85 (760)[001] symmetric tilt boundary", "note": "Few or none of the search's random starts led straight to this form, so a lower one may well exist. With all its atoms free, the cleaved cell's thin grains or its second boundary changed, and r²SCAN's work of separation was 5.05 J/m². So the half of it around that boundary was held, which can leave the work a few per cent high. The grains are distorted even in their middles (an atom's neighbours lie up to 0.15 Å from their places), so the two boundaries interact. ", "r²SCAN": 5.15, "PBEsol": 5.52, "RPBE": 4.24}], "agreement": {"margin": 0.04, "all methods": {"on_each_member's_sign": {"agree": 20, "disagree": 0}, "on_each_pair's_order": {"agree": 131, "disagree": 3, "too_close_to_tell": 56}}, "PBEsol against r²SCAN": {"on_each_member's_sign": {"agree": 20, "disagree": 0}, "on_each_pair's_order": {"agree": 134, "disagree": 3, "too_close_to_tell": 53}, "mean_difference": 0.272, "mean_absolute_difference_as_percent_of_the_mean_size": 5.7, "mean_absolute_difference_in_changes_between_members_as_percent_of_their_mean_size": 31.2}, "RPBE against r²SCAN": {"on_each_member's_sign": {"agree": 20, "disagree": 0}, "on_each_pair's_order": {"agree": 140, "disagree": 0, "too_close_to_tell": 50}, "mean_difference": -0.893, "mean_absolute_difference_as_percent_of_the_mean_size": 18.8, "mean_absolute_difference_in_changes_between_members_as_percent_of_their_mean_size": 13.4}}}, {"quantity": "the excess volume, in Å³/Å²", "methods_and_checks": ["DFT at 0 K in the DFT code, on the lowest form that a search with potentials found, but for any that was set aside. r²SCAN relaxed it, and PBEsol and RPBE are single points, scaled to their own bulk volumes. The parted faces keep the boundary's repeat, with no larger reconstruction, and may keep part of the boundary. This sort missed its lab check, of clean boundaries in metals. The median of three of our higher-energy boundaries stood for a polycrystal. The energies were measured hot, and ours are at 0 K. Works of separation are unchecked."], "members": [{"member": "12.7°, Σ41 (910)[001] symmetric tilt boundary", "r²SCAN": 0.33}, {"member": "14.2°, Σ65 (810)[001] symmetric tilt boundary", "r²SCAN": 0.35}, {"member": "16.3°, Σ25 (710)[001] symmetric tilt boundary", "r²SCAN": 0.34}, {"member": "18.9°, Σ37 (610)[001] symmetric tilt boundary", "r²SCAN": 0.37}, {"member": "22.6°, Σ13 (510)[001] symmetric tilt boundary", "r²SCAN": 0.39}, {"member": "28.1°, Σ17 (410)[001] symmetric tilt boundary", "r²SCAN": 0.4}, {"member": "31.9°, Σ53 (720)[001] symmetric tilt boundary", "r²SCAN": 0.43}, {"member": "36.9°, Σ5 (310)[001] symmetric tilt boundary", "r²SCAN": 0.4}, {"member": "41.1°, Σ73 (830)[001] symmetric tilt boundary", "r²SCAN": 0.42}, {"member": "43.6°, Σ29 (520)[001] symmetric tilt boundary", "r²SCAN": 0.42}, {"member": "46.4°, Σ29 (730)[001] symmetric tilt boundary", "r²SCAN": 0.41}, {"member": "53.1°, Σ5 (210)[001] symmetric tilt boundary", "r²SCAN": 0.4}, {"member": "59.5°, Σ65 (740)[001] symmetric tilt boundary", "r²SCAN": 0.4}, {"member": "61.9°, Σ17 (530)[001] symmetric tilt boundary", "r²SCAN": 0.39}, {"member": "64.0°, Σ89 (850)[001] symmetric tilt boundary", "r²SCAN": 0.41}, {"member": "67.4°, Σ13 (320)[001] symmetric tilt boundary", "r²SCAN": 0.36}, {"member": "73.7°, Σ25 (430)[001] symmetric tilt boundary", "r²SCAN": 0.35}, {"member": "77.3°, Σ41 (540)[001] symmetric tilt boundary", "note": "With all its atoms free, the cleaved cell's thin grains or its second boundary changed, and r²SCAN's work of separation was 4.84 J/m². So the half of it around that boundary was held, which can leave the work a few per cent high.", "r²SCAN": 0.3}, {"member": "79.6°, Σ61 (650)[001] symmetric tilt boundary", "note": "With all its atoms free, the cleaved cell's thin grains or its second boundary changed, and r²SCAN's work of separation was 5.00 J/m². So the half of it around that boundary was held, which can leave the work a few per cent high.", "r²SCAN": 0.24}, {"member": "81.2°, Σ85 (760)[001] symmetric tilt boundary", "note": "Few or none of the search's random starts led straight to this form, so a lower one may well exist. With all its atoms free, the cleaved cell's thin grains or its second boundary changed, and r²SCAN's work of separation was 5.05 J/m². So the half of it around that boundary was held, which can leave the work a few per cent high. The grains are distorted even in their middles (an atom's neighbours lie up to 0.15 Å from their places), so the two boundaries interact. ", "r²SCAN": 0.18}]}]}